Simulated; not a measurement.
{"formula": "Cu2NiSn", "space_group": "Fm-3m", "property": "relaxed structure and ground state", "method": {"name": "PBE", "program": "VASP 6.6.1", "in_general": "The crystal is relaxed with density functional theory in VASP, a plane-wave PAW code, using PBE, a GGA functional, with spin. DFT starts from a learned potential's guess (PET-MAD or PET-OMat) where that lies near the starting structure, and from the starting structure too where the guess goes far. A few collinear magnetic orders are tried wherever a moment survives, and the relaxation keeps the starting symmetry unless such an order lowers it. All this is at 0 K, for perfectly ordered crystals, without zero-point energy, spin–orbit coupling, a Hubbard U or long-range dispersion forces. VASP gives the energies, forces and stresses, and our own optimiser moves the atoms and the cell, with the stress corrected for the finite cutoff."}, "structure": {"cell": {"a": 6.079}, "sites": [["Cu", "8c", 0.25, 0.25, 0.25], ["Ni", "4a", 0, 0, 0], ["Sn", "4b", 0.5, 0.5, 0.5]], "relaxed_in": "PBE", "starting_structure": "a calculated one from the Materials Project", "before_relaxation": {"space_group": "Fm-3m", "cell": {"a": 6.051}, "sites": [["Cu", "8c", 0.25, 0.25, 0.25], ["Ni", "4a", 0, 0, 0], ["Sn", "4b", 0.5, 0.5, 0.5]]}}, "values": {"volume_Å3_per_atom": 14.04, "density_g_per_cm3": 9.0, "formation_energy_eV_per_atom": 0.045, "band_gap_eV": 0.0, "magnetic_order": "none"}, "notes_on_the_results": {"notes": ["Relaxed Cu₂NiSn: space group Fm-3m, 4 atoms in the primitive cell, 14.04 Å³ per atom, 9.00 g/cm³", "Neighbours: Cu has 4 Sn at 2.63 Å, 4 Ni at 2.63 Å and 6 Cu at 3.04 Å. Ni has 8 Cu at 2.63 Å and 6 Sn at 3.04 Å. Sn has 8 Cu at 2.63 Å and 6 Ni at 3.04 Å.", "Formation energy: 0.045 eV per atom, from fcc Cu (space group Fm-3m), ferromagnetic fcc Ni (space group Fm-3m) and grey Sn (space group Fd-3m).", "Magnetism: no moments. No lower state came from starting with parallel spins.", "Band gap (PBE): none, so it is a metal. The density of states at the Fermi level, averaged over about 0.1 eV, is 0.45 per eV per atom."]}, "run_times": {"this_calculation": ["The learned potential PET-OMat, first guess at the structure, which DFT may not use (4 atoms): 7 s on 4 vCPUs (Intel Xeon).", "VASP, PBE single point, 3 runs (4 atoms, light settings): from 9 s (432 k-points) to 18 s (432 k-points, spin-polarised) on 16 vCPUs, summing to 43 s.", "The learned potential PET-OMat, finite-difference Hessian to precondition DFT's relaxation, 2 runs (4 atoms): 7 s each on 4 vCPUs (Intel Xeon).", "VASP, PBE relaxation, 2 runs (4 atoms, 2 steps): 19 s (7×7×7 k-mesh) and 29 s (2,000 k-points) on 16 vCPUs.", "VASP, PBE single point with band energies (4 atoms, 9×9×9 k-mesh, bands at 72 k-points): 21 s on 16 vCPUs (AMD EPYC).", "Together these used 31 vCPU-minutes."]}}